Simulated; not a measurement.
{"formula": "Ca(HSeO4)2·H2O", "space_group": "P2_1/c", "property": "band gap under pressure", "method": {"name": "r²SCAN+rVV10, from cells of slightly less and more volume with the shape and atoms relaxed, at 0 K", "program": "dft", "known_error": "In our tests of r²SCAN on nine mostly stiff crystals without moments, the gap's dE/d ln V was on average 1.0 eV from the measured one and its dE/dP 7 meV per GPa, though a soft crystal's error per GPa can be many times that."}, "notes": ["Its molecules, chains or layers are only weakly bound to one another, so the modulus, and any slope per GPa, is rough.", "The remaining notes are on the crystal's structure and ground state.", "The gap in r²SCAN+rVV10 is typically 20 to 30% too narrow, by our tests."], "caution": "Some of these results are doubtful; see the notes after them.", "structure": {"cell": {"a": 5.743, "b": 14.903, "c": 8.072, "beta": 92}, "sites": [["Ca", "4e", 0.2221, 0.1038, 0.0766], ["H", "4e", 0.1471, 0.2003, 0.5001], ["H", "4e", 0.1627, 0.205, 0.6919], ["H", "4e", 0.2586, 0.5086, -0.0361], ["H", "4e", 0.4861, 0.7043, 0.9083], ["Se", "4e", 0.239, 0.5765, 0.2193], ["Se", "4e", 0.2787, 0.6324, 0.7089], ["O", "4e", 0.0041, 0.6358, 0.1824], ["O", "4e", 0.0235, 0.665, 0.6385], ["O", "4e", 0.2041, 0.5259, 0.3972], ["O", "4e", 0.2348, 0.2281, 0.5925], ["O", "4e", 0.2462, 0.0119, 0.5818], ["O", "4e", 0.2743, 0.5258, 0.7596], ["O", "4e", 0.3146, 0.6888, 0.8928], ["O", "4e", 0.4783, 0.6338, 0.2164], ["O", "4e", 0.4962, 0.6589, 0.5971]], "relaxed_in": "r²SCAN+rVV10", "starting_structure": "a measured one from the Crystallography Open Database"}, "values": {"gap_slope_with_pressure_meV_per_GPa": 9.1, "gap_slope_with_log_volume_eV": -0.34, "least_direct_gap_slope_with_log_volume_eV": -0.34, "hydrostatic_bulk_modulus_GPa": 37.2}, "ground_state": {"method": "r²SCAN+rVV10", "program": "dft", "energy_above_hull_meV_per_atom": 1, "band_gap_eV": 4.44, "magnetic_order": "none"}, "notes_on_the_results": {"notes": ["With 2% less and more volume (steps of 0.02 in ln V), and the shape and atoms relaxed, the pressure changes by +0.80 and −0.69 GPa, which is a bulk modulus of 37.2 GPa. Each 1% of volume changes a by 0.30%, b by 0.49% and c by 0.21%, and the angles too.", "The r²SCAN+rVV10 gap changes by +7 meV when squeezed and by −6 meV when stretched, so dE/d ln V is −0.34 eV and dE/dP is 9.1 meV per GPa.", "The gap stays direct, so the least direct gap has nearly the same slope.", "A slope of under 1 eV in the volume is within the method's error, so even its sign is unsure."]}, "run_times": {"this_property": ["r²SCAN+rVV10 relaxation in a fixed cell, 7 runs (64 atoms, 60 k-points): from 47 s (2 steps) to 2.5 min (8 steps) on 16 vCPUs (Intel Xeon), summing to 11 min.", "r²SCAN+rVV10 single point with band energies, 3 runs (64 atoms, bands at 28 k-points): from 20 s to 25 s (both of those: 18 k-points) on 16 vCPUs (Intel Xeon), summing to 68 s.", "Together these used 3.1 vCPU-hours."]}}